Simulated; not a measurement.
{"formula": "CsK2AcCl6", "space_group": "P2_1/c", "property": "electric field gradients and quadrupole couplings", "method": {"name": "r²SCAN+rVV10", "program": "dft", "known_error": "In our tests on 74 crystals, 83 quadrupole couplings of various elements lay typically 10% from the measured ones, and within 25% four times in five, though small ones can be far off."}, "notes": ["The gradients are for atoms at rest. Vzz is the tensor's principal value of largest size. A coupling is the size of eQVzz/h, for the isotope's tabulated quadrupole moment Q (Stone, IAEA, INDC(NDS)-0833, 2021). A site's number counts its element's sites in the structure's order.", "We haven't compared a gradient at Ac with measurement, so the known error doesn't cover it.", "The values leave out spin–orbit coupling.", "The remaining notes are on the crystal's structure and ground state.", "The gap of a halide in r²SCAN+rVV10 is typically 25 to 35% too narrow, by our tests."], "caution": "Some of these results are doubtful; see the notes after them.", "structure": {"cell": {"a": 7.737, "b": 8.493, "c": 13.013, "beta": 122.6}, "sites": [["Cs", "2a", 0, 0, 0], ["K", "4e", 0.2049, 0.0562, 0.7221], ["Ac", "2d", 0.5, 0, 0.5], ["Cl", "4e", 0.1464, 0.1558, 0.4644], ["Cl", "4e", 0.2179, 0.7392, 0.3769], ["Cl", "4e", 0.4343, 0.1226, 0.2748]], "relaxed_in": "r²SCAN+rVV10", "starting_structure": "a calculated one from the Alexandria database"}, "values": {"sites": {"Cs": {"Vzz_1e21_V_per_m2": -8.88, "asymmetry": 0.04, "isotope": "133Cs", "quadrupole_coupling_size_MHz": 0.736, "highest_NQR_line_MHz": 0.158}, "K": {"Vzz_1e21_V_per_m2": -1.26, "asymmetry": 0.99, "isotope": "39K", "quadrupole_coupling_size_MHz": 1.83, "highest_NQR_line_MHz": 1.06}, "Ac": {"Vzz_1e21_V_per_m2": -13.4, "asymmetry": 0.67}, "Cl1": {"Vzz_1e21_V_per_m2": 1.24, "asymmetry": 0.68, "Vzz_axis": "at 25° to its shortest bond (to Ac)", "isotope": "35Cl", "quadrupole_coupling_size_MHz": 2.46, "highest_NQR_line_MHz": 1.32}, "Cl2": {"Vzz_1e21_V_per_m2": 2.08, "asymmetry": 0.89, "Vzz_axis": "at 13° to its shortest bond (to Ac)", "isotope": "35Cl", "quadrupole_coupling_size_MHz": 4.1, "highest_NQR_line_MHz": 2.31}, "Cl3": {"Vzz_1e21_V_per_m2": -1.2, "asymmetry": 0.51, "Vzz_axis": "at 89° to its shortest bond (to Ac)", "isotope": "35Cl", "quadrupole_coupling_size_MHz": 2.36, "highest_NQR_line_MHz": 1.23}}}, "ground_state": {"method": "r²SCAN+rVV10", "program": "dft", "energy_above_hull_meV_per_atom": 84, "magnetic_order": "none"}, "notes_on_the_results": {"notes": ["By Löwdin's projections, Cl1's p orbital along the axis of Vzz holds 1.81 electrons, and the two across it 1.85 each on average; Cl2's p orbital along the axis of Vzz holds 1.81 electrons, and the two across it 1.87 each on average; Cl3's p orbital along the axis of Vzz holds 1.86 electrons, and the two across it 1.84 each on average. These counts move charge from anions to cations, so they compare only between sites with like neighbours, and to about 0.03 electron. In our tests an imbalance of under 0.2 electron followed the gradient poorly.", "Where the asymmetry is near 1, Vzz's sign and axis say little.", "The remaining notes are on the crystal's structure and ground state.", "The crystal's relaxation moved far from the starting structure."]}, "run_times": {"this_property": ["r²SCAN+rVV10 single point with electric field gradients (20 atoms, 60 k-points): 27 s on 16 vCPUs (Intel Xeon).", "r²SCAN+rVV10 single point (20 atoms, 60 k-points): 32 s on 16 vCPUs (Intel Xeon).", "Together these used 16 vCPU-minutes."]}}